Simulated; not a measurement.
{"formula": "LaAgGeTe3", "space_group": "P2_1/m", "property": "effective masses", "method": {"name": "r²SCAN+rVV10 without spin–orbit coupling or phonons, as the bare bands' conductivity masses, averaged over each edge's carriers at 300 K", "program": "The DFT code and BoltzTraP2 26.3.1", "known_error": "In our tests against HSE06 with spin–orbit coupling, r²SCAN's mean masses were 8% off for the electrons of 12 semiconductors and 13% off for the holes of nine, which were mostly too light."}, "notes": ["A carrier's mass is the harmonic mean over directions.", "The distance to the next band is the least at one k-point, among the states within 0.1 eV of the edge.", "Spin–orbit coupling on its heavy atoms can change the masses markedly.", "Coordinates of k are in the reciprocal axes of the conventional cell.", "The remaining notes are on the crystal's structure and ground state.", "r²SCAN+rVV10 puts Cu's and Ag's filled d levels too high, so such a compound's gap is typically 0.6 to 1.1 eV too narrow, and can close."], "structure": {"cell": {"a": 8.71, "b": 4.312, "c": 9.617, "beta": 103.24}, "sites": [["Ag", "2e", 0.0816, 0.25, 0.079], ["La", "2e", 0.1848, 0.25, 0.7436], ["Ge", "2e", 0.6651, 0.25, 0.6423], ["Te", "2e", 0.1004, 0.25, 0.3771], ["Te", "2e", 0.5694, 0.25, 0.344], ["Te", "2e", 0.7354, 0.25, 0.9932]], "relaxed_in": "r²SCAN+rVV10", "starting_structure": "a calculated one from the Alexandria database"}, "values": {"electron_mass_mₑ": 0.51, "electron_masses_by_direction_mₑ": {"along b": 0.41, "at 16° from the normal to the bc plane": 0.5, "at 16° from c": 0.69}, "electron_density_of_states_mass_mₑ": 0.87, "effective_density_of_conduction_states_at_300_K_per_cm3": 2e+19, "conduction_bottom_at": "Γ", "distance_to_the_next_conduction_band_eV": 0.0, "hole_mass_mₑ": 0.57, "hole_masses_by_direction_mₑ": {"along b": 0.39, "at 19° from c": 0.61, "at 19° from the normal to the bc plane": 0.91}, "hole_density_of_states_mass_mₑ": 0.81, "effective_density_of_valence_states_at_300_K_per_cm3": 1.8e+19, "valence_top_at": "near k = (0.44, 0, −0.57)", "distance_to_the_next_valence_band_eV": 0.14}, "ground_state": {"method": "r²SCAN+rVV10", "program": "dft", "energy_above_hull_meV_per_atom": 63, "magnetic_order": "none"}, "run_times": {"this_property": ["r²SCAN+rVV10 single point with band energies, 6 runs (12 atoms, 30 k-points): from 11 s (bands at 48 k-points) to 40 s (bands at 320 k-points) on 16 vCPUs, summing to 2.9 min.", "r²SCAN+rVV10 single point with band energies (12 atoms, 30 k-points, bands at 1 k-point): 14 s on 4 vCPUs (AMD EPYC).", "BoltzTraP2, band interpolation and Boltzmann transport (12 atoms, 6 bands, 781 irreducible k-points): 30 s on 4 vCPUs (AMD EPYC).", "Together these used 49 vCPU-minutes."]}}